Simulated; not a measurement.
{"formula": "TmCuSi", "space_group": "P6_3/mmc", "property": "surface energy and work function", "of": {"face": "(1 0 -1 0)", "termination": "CuSi, with 2 Tm at 1.18 Å beneath it as cut"}, "method": {"name": "r²SCAN on a slab", "program": "our DFT code", "known_error": "In our r²SCAN tests, work functions were 0.2 eV too low on average and up to 0.7 (37 faces of 16 crystals), and five elements' mean surface energies within 21% of measurement; compounds' are untested."}, "notes": ["The surface stress is rough: in our test on one face of a metal, it went from 0.8 to 1.9 N/m with the mesh and the thickness.", "The cut breaks 13.3 Cu–Si (2.35 Å), 13.3 Tm–Cu (2.99 Å) and 13.3 Tm–Si (2.99 Å) bonds per nm², for the two new faces together.", "The slab is bare and stoichiometric. A learned potential (PET-OMat) chose its cut and starting positions, from which r²SCAN relaxed it. A reconstruction may have been missed, and no other thickness was tried.", "The remaining notes are on the crystal's structure and ground state.", "Tm is calculated as trivalent, with its 4f electrons held in the core, so their moment and levels are left out. Its PAW file is pslibrary's, regenerated with an added f projector that was set by agreement with VASP."], "structure": {"cell": {"a": 4.075, "c": 7.395}, "sites": [["Tm", "2a", 0, 0, 0], ["Cu", "2c", "1/3", "2/3", 0.25], ["Si", "2d", "1/3", "2/3", 0.75]], "relaxed_in": "r²SCAN", "starting_structure": "a measured one from the Crystallography Open Database", "slab": {"atoms": 48, "thickness_A": 14.1, "surface_cell": {"a": 8.15, "b": 8.44, "gamma": 61.1}}}, "values": {"surface_energy_J_per_m2": 2.03, "work_function_eV": 4.35, "tensile_surface_stress_averaged_over_directions_N_per_m": 1.2, "outer_atoms_move_out_from_slab_middle_A": {"Cu": -0.09, "Si": -0.07}}, "ground_state": {"method": "r²SCAN", "program": "our DFT code", "energy_above_hull_meV_per_atom": 0, "magnetic_order_without_4f_moments": "none"}, "notes_on_the_results": {"notes": ["Relaxing forms new Cu–Si bonds of 2.45 Å in place of severed ones.", "Another cut of this face gives 2.06 J/m²."]}, "run_times": {"this_property": ["The learned potential PET-OMat, first guess at the structure, which DFT may not use (6 atoms): 7 s on 4 vCPUs (Intel Xeon).", "The learned potential PET-OMat, screening and relaxations of candidate slabs, 3 runs (at most 112 atoms): from 34 s (1 face) to 8.9 min (13 faces) on 16 vCPUs (AMD EPYC), summing to 11 min.", "Our DFT code, r²SCAN relaxation in a fixed cell, 5 runs (cell with vacuum): from 16 s (12 atoms, 81 k-points, 6 steps) to 75 s (48 atoms, 25 k-points, 7 steps) on 16 vCPUs (AMD EPYC), summing to 3.8 min.", "Our DFT code, r²SCAN single point, 6 runs: from 18 s (12 atoms, 931 k-points) to 78 s (30 atoms, 84 k-points, cell with vacuum) on 16 vCPUs (AMD EPYC), summing to 4.5 min.", "Our DFT code, r²SCAN single point, 4 runs: from 13 s (6 atoms, 1,764 k-points) to 90 s (6 atoms, 2,184 k-points) on 4 vCPUs (AMD EPYC), summing to 3.6 min.", "Together these used 5.3 vCPU-hours.", "These runs were for 5 cuts of its faces together."]}}